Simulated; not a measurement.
{"molecule": "Mg(CF3)2", "what": "The cross section and rate for the ionisation of bis(trifluoromethyl)magnesium by electrons, with its polarisability, in the gas", "formula": "C2F6Mg", "ligands": {"CF3": "trifluoromethyl"}, "about": "Each species is calculated as one molecule in vacuum, in its lowest form found. Molecules are chosen to fill series, and some have never been made.", "series": ["The ions of M(CF3)2, in the gas", "The ions of Mg(CF3)X, in the gas", "The ions of MgX2, in the gas", "The ions of MgCp₂₋ₙ(CF3)ₙ, in the gas", "The ions of Mg(CF3)₂₋ₙClₙ, in the gas"], "method": {"structure": "The lowest form found of the neutral, a singlet, from starts that the learned potential OrbMol-v2 proposed. It was relaxed in ωB97X-D3(BJ), in PySCF.", "cross_section": "The binary-encounter-Bethe (BEB) model of Kim and Rudd (Phys. Rev. A 50, 3954), a formula with no fitted constant, on the binding and kinetic energies of Hartree–Fock orbitals from PySCF 2.15.1. Those are in def2-TZVP. The level with the largest share (98%) of the orbital that ωB97X-D3(BJ)'s ion lacks is moved to ωB97M-V's vertical ionisation energy, as is any that lies above that, and the others keep Hartree–Fock's energies, which are often too deep. The rates depend strongly on those levels, so they're rougher than the peak. It's the total over all the ions that a collision gives, but leaves out excitation followed by autoionisation. Orbitals of like energies are listed together. Atoms beyond Ne have that basis uncontracted, and SBKJC core potentials, after Huo and Kim (Chem. Phys. Lett. 319, 576). Ionisation from those cores is left out.", "on_G₀W₀'s_levels": "The same sum, on ωB97X-D3(BJ)'s orbitals in that basis, with their binding energies from PySCF's G₀W₀ (density-fitted, by analytic continuation), and with no level moved. Each estimates a band of the photoelectron spectrum, without spin–orbit coupling, though beyond about 20 eV a real band often breaks up into satellites. Levels that DFT puts deeper than 40 eV only keep DFT's energies, and are marked so. A level's make-up is Löwdin's, in the free atoms' orbitals.", "dipole_and_polarisability": "ωB97M-V without its VV10 term, in PySCF, with all electrons in x2c-TZVPPall and diffuse functions. The polarisability is the electronic part alone, from the dipole in small static fields."}, "checks_against_measurements": ["On 13 measured peak cross sections of main-group molecules (etchants, CO2 and halides of Si, Ga, Ge and Sn), BEB on Hartree–Fock's levels is off by a mean of 1.54 Å² (20.6%), and it misses the limits that were set beforehand (20% in values, 50% in their differences, and 85% of those with the right sign). Its mean signed error is -9.8%, and its largest is 3.71 Å². Its differences between related molecules are 38% off, and 10 of the 11 that are clearly not zero have the right sign. On those 13, BEB on G₀W₀'s levels is off by 22.7%, and misses the limits too. On 7 more (alcohols, oxides of nitrogen and C2H2), which are too few to judge, the two are off by 12.5% and 20.6%, or 16.1% and 19.5% with a rough value for SiMe4.", "The rates, and the cross sections away from the peak, aren't checked.", "On 240 measured photoelectron bands up to 20 eV, of 50 small closed-shell molecules with no metal (matched in order), G₀W₀ is off by a mean of 0.24 eV (1.6%) and at most 1.0 eV, which passes the limit of 3% that was set beforehand. On 58 measured first bands of closed shells, many with heavy atoms, G₀W₀ is off by a mean of 0.15 eV (1.3%) and at most 0.5 eV, which passes the limit of 3% that was set beforehand. Radicals' aren't checked.", "On 16 measured polarisabilities (of hydrides, halides, three metallocenes and OsO4), ωB97M-V is off by a mean of 0.31 Å³ (3.6%), which passes the limit of 6% that was set beforehand, as do its trends. It had no case like this one, so this counts as unchecked."], "doubts": ["Some of these results are doubtful; see the notes after them."], "vertical_ionisation_energy_eV": {"ωB97M-V": 10.66, "PBE0-D3(BJ)": 10.21, "r²SCAN-D4": 9.78, "B2GP-PLYP-D3(BJ)": 10.63}, "Hartree–Fock_orbitals_[binding_eV,kinetic_eV,electrons]": [[12.0, 58.9, 2, "moved to the ionisation energy"], [13.0, 53.8, 2], [17.1, 93.9, 4], [17.5, 90.6, 8], [18.7, 84.5, 8], [21.1, 65.1, 4], [21.4, 75.3, 8], [25.5, 78.3, 4], [43.7, 105.7, 8], [46.1, 92.2, 4], [311.7, 436.6, 4], [716.1, 1013.4, 12]], "BEB_cross_section_Å²": {"12 eV": 0.103, "15 eV": 0.442, "20 eV": 1.38, "30 eV": 4.47, "50 eV": 8.14, "70 eV": 9.77, "100 eV": 10.6, "200 eV": 9.77, "500 eV": 6.5, "1000 eV": 4.15}, "its_peak": {"eV": 114, "Å²": 10.6}, "BEB_rate_coefficient_for_Maxwellian_electrons_m³_per_s": {"kT = 2 eV": {"value": 6.9e-17, "with_the_methods'_highest_and_lowest_ionisation_energies": [6.9e-17, 1.1e-16]}, "kT = 3 eV": {"value": 6.9e-16, "with_the_methods'_highest_and_lowest_ionisation_energies": [6.9e-16, 9e-16]}, "kT = 5 eV": {"value": 6e-15, "with_the_methods'_highest_and_lowest_ionisation_energies": [6e-15, 6.8e-15]}, "kT = 10 eV": {"value": 4.4e-14, "with_the_methods'_highest_and_lowest_ionisation_energies": [4.4e-14, 4.6e-14]}}, "on_G₀W₀'s_levels": {"G₀W₀_levels_[binding_eV,kinetic_eV,electrons,make-up]": [[11.0, 64.9, 2, "40% F 2p, 33% C 2p"], [12.0, 58.9, 2, "44% F 2p, 24% C 2p"], [14.8, 95.9, 4, "100% F 2p"], [15.3, 91.5, 8, "99% F 2p"], [16.4, 84.9, 8, "99% F 2p"], [18.7, 60.0, 4, "64% F 2p, 29% C 2p"], [19.4, 76.8, 8, "77% F 2p"], [22.8, 82.3, 4, "58% F 2p, 21% C 2s"], [37.5, 106.2, 8, "84% F 2s"], [40.3, 90.6, 4, "71% F 2s"], [285.2, 436.0, 4, "100% C 1s", "DFT's"], [674.3, 1012.8, 12, "100% F 1s", "DFT's"]], "BEB_cross_section_Å²": {"12 eV": 0.0718, "15 eV": 0.467, "20 eV": 2.15, "30 eV": 5.96, "50 eV": 10.1, "70 eV": 11.8, "100 eV": 12.5, "200 eV": 11.4, "500 eV": 7.48, "1000 eV": 4.75}, "its_peak": {"eV": 108, "Å²": 12.6}, "BEB_rate_coefficient_for_Maxwellian_electrons_m³_per_s": {"kT = 2 eV": 8.1e-17, "kT = 3 eV": 9.2e-16, "kT = 5 eV": 8.2e-15, "kT = 10 eV": 5.8e-14}, "agreement": "Its first level, at 10.96 eV, is 3% above ωB97M-V's vertical ionisation energy. Its peak is 18% above that on Hartree–Fock's levels, and its rate at kT = 3 eV is 33% above theirs."}, "in_ωB97M-V": {"dipole_moment_D": 0.07, "mean_polarisability_Å³": 8.16}, "atoms_in_ωB97X-D3(BJ)_Å": "Mg 0.000 0.000 0.000; F -0.329 -2.329 1.793; C -0.466 -2.028 0.465; F -1.753 -2.370 0.150; F 0.318 -2.936 -0.193; F 1.655 2.453 0.018; C 0.447 2.032 -0.466; F 0.490 2.286 -1.810; F -0.469 2.915 0.037", "notes_on_the_results": {"doubts": ["ωB97M-V probably spreads the hole over the fluorines too widely. For 112 smaller fluorides where r²SCAN is similarly low, its vertical ionisation energy was a median 0.31 eV (2%) below CCSD(T)'s, and mostly 0.1 to 0.5 eV."]}, "run_times": ["ωB97X-D3(BJ) relaxations of a neutral species, with its vibrations, and its single points in four functionals and with spin–orbit coupling, and its ions at that structure, its Hartree–Fock orbitals and its dipole in small fields, in PySCF (9 atoms): 578 s on 8 vCPUs (AMD EPYC).", "ωB97X-D3(BJ) single points of a neutral and its cation, with the neutral's Hartree–Fock orbitals and G0W0 levels, in PySCF (9 atoms): 71 s on 8 vCPUs (AMD EPYC)."]}